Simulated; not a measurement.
{"formula": "CeU3Pu2N6", "space_group": "C2/m", "property": "magnetic ground state among collinear orders", "method": {"name": "r²SCAN", "program": "dft", "known_error": "On compounds of Ce, Yb and the actinides in our tests, it told rightly whether a magnet has a net moment or is an antiferromagnet in 29 of 41, and gave moments to 30 of 43 that have no magnetic order."}, "notes": ["The moments are spins alone, and a site's is that within a sphere whose radius is about 0.4 of its atom's shortest bond.", "A label such as U1 counts that element's sites, in the structure's order.", "The values with spin–orbit coupling rest on a further run, with no atom moved and the spins started along c. All the others leave it out. A small change in an actinide's spin doesn't show that the coupling matters little.", "The polarisation is averaged over about 0.1 eV.", "r²SCAN leaves the 4f electron of trivalent Ce at the Fermi level, which can make an insulator a metal. A partly filled 4f shell has several states in r²SCAN, and a calculation can end in one that is up to 0.1 eV per atom above the lowest.", "A partly filled 5f shell has several states in r²SCAN, and a calculation can end in one that is up to 0.1 eV per atom above the lowest, with another gap and another ranking of the magnetic orders. In our tests, r²SCAN's volumes for metals with moments on uranium, plutonium or americium ran from 6% too small to 15% too large. In our tests against measurement, r²SCAN bound U₂N₃ too strongly, by 0.12 to 0.15 eV per atom, though it had UN's formation energy right.", "The moments on uranium and plutonium are the spins alone, without the orbital moment, which opposes the spin and is usually as large or larger. The real moments on uranium and plutonium, and their order, may be quite different, and in many such metals they vanish. With five 5f electrons plutonium's real moment is about 1 μB at most, and with six it is zero, so a larger spin here doesn't mean a larger real moment.", "The fillings of the 5f orbitals in these states weren't compared, so some of the difference between them may not be a coupling of the spins.", "r²SCAN can give a metal moments that are too large, or that the real one lacks, and can choose the wrong order.", "The moment on Ce is the spin alone, without the orbital moment, which opposes the spin and is usually larger."], "caution": "Some of these results are doubtful; see the notes after them.", "structure": {"cell": {"a": 6.044, "b": 10.423, "c": 6.12, "beta": 109.14}, "sites": [["Ce", "2a", 0, 0, 0], ["U", "2d", 0, 0.5, 0.5], ["U", "4h", 0, 0.1663, 0.5], ["Pu", "4g", 0, 0.3316, 0], ["N", "4i", 0.2493, 0, 0.7275], ["N", "8j", 0.239, 0.3321, 0.7274]], "relaxed_in": "r²SCAN", "starting_structure": "a calculated one from the Alexandria database"}, "values": {"magnetic_order": "ferrimagnetic", "kind_of_order_is_decided_in_this_method": true, "net_moment_μB_per_formula_unit": 4.3, "magnetisation_T": 0.28, "site_moments_μB": {"Ce": -0.55, "U1": 1.22, "U2": 1.39, "Pu": [4.41, -4.37], "N1": -0.06, "N2": [0.01, -0.13]}, "spin_polarisation_at_fermi_level_percent": 39, "with_spin_orbit": {"sizes_of_spin_moments_μB": {"Ce": 0.48, "U": {"from": 1.05, "to": 1.21}, "Pu": 4.14}, "net_spin_moment_μB_per_formula_unit": 3.79}, "without_it_on_the_same_k_points": {"sizes_of_spin_moments_μB": {"Ce": 0.54, "U": {"from": 1.22, "to": 1.39}, "Pu": 4.39}, "net_spin_moment_μB_per_formula_unit": 4.29}, "list_of_orders": [{"order": "the ground state's order (spins opposed in 1/3 of the Pu–Pu pairs at 3.47 Å, all at 6.14 Å, none of the Ce–Ce pairs at 6.02 Å and half of the Ce–Pu pairs at 3.47 Å)", "energy_meV_per_magnetic_atom": -29}, {"order": "spins opposed in none of the Pu–Pu pairs at 3.47 Å, all at 6.14 Å, none of the Ce–Ce pairs at 6.02 Å and half of the Ce–Pu pairs at 3.47 Å", "energy_meV_per_magnetic_atom": -20}, {"order": "spins opposed in 2/3 of the Pu–Pu pairs at 3.47 Å, half at 6.14 Å, none of the Ce–Ce pairs at 6.02 Å and half of the Ce–Pu pairs at 3.47 Å", "energy_meV_per_magnetic_atom": -16.2}, {"order": "spins opposed in all of the Pu–Pu pairs at 3.47 Å, half at 6.14 Å, none of the Ce–Ce pairs at 6.02 Å and half of the Ce–Pu pairs at 3.47 Å", "energy_meV_per_magnetic_atom": -9.8}, {"order": "Ce opposed to Pu (spins opposed in none of the Pu–Pu pairs at 3.47 Å, none at 6.14 Å, none of the Ce–Ce pairs at 6.02 Å and all of the Ce–Pu pairs at 3.47 Å)", "energy_meV_per_magnetic_atom": 0}]}, "ground_state": {"method": "r²SCAN", "program": "dft", "energy_above_hull_meV_per_atom": 11}, "notes_on_the_results": {"notes": ["By their coarse meshes of k-points, the list's energies can be several meV off.", "U and Pu spins are parallel out to 3.49 Å, and opposed in all of the Pu–Pu pairs at 3.51 Å and in half of the Pu–U2 pairs at 3.52 Å. The pairs of U and Pu spins that N bridges at over 140° are Pu–N–U at 4.94 Å (175°) and 4.96 Å (174 to 175°), half opposed.", "This is the lowest state found from 16 collinear starts. The list's distances and energies, per Ce or U or Pu atom, are from rougher runs with fewer k-points, on the structure relaxed from parallel spins. With the two compared states relaxed and with the full k-points, this state lies 32 meV per Ce or U or Pu atom below parallel spins. The list leaves out further states, from −14.0 up.", "In its magnetic order, a distortion shifts atoms by up to 0.02 Å, which is averaged out in the structure that is given.", "DFT can miss strong correlation in the 5f bands of uranium and plutonium, so the real states at the Fermi level may be quite different.", "Spin–orbit coupling takes the ground state's density of states at the Fermi level from 0.61 to 0.81 per eV per atom. So large a change may come from a sharp peak, and is then unreliable."]}}